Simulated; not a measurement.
{"property": "capture of carriers at a defect's level", "host": "β-Si₃N₄", "formula": "Si3N4", "space_group": "P6_3/m", "defect": "an interstitial Ta", "symbol": "Ta_i", "level": "(-1/-2)", "method": "Every value is calculated by DFT, and not measured, in our plane-wave PAW DFT code. Each is under its method's name: the screened hybrid HSE06; DD-r²SCAN, which is r²SCAN with a share of 1/ε∞ = 0.248 of unscreened exact exchange; the middle-range hybrid HISS; or plain r²SCAN, whose gap is too narrow. The cell has 168 sites, on r²SCAN's lattice, with one mean-value k-point and smooth cutoffs centred on 480 eV (HSE06 and HISS) and 510 eV (DD-r²SCAN and r²SCAN). Each charge's start came from a search of many sites, shapes and spins in r²SCAN and HSE06. HSE06 relaxed those starts. To find two states that a downhill path joins, one charge's structure is then given the other charge and relaxed. Each method relaxed both states at those spins, and followed each along the line through the minima, with closed shells kept unpolarised. Lower electronic states were searched for at both minima's structures, and not at the other points. The points take a looser SCF tolerance than the default, which moved a test's energy by under 0.2 meV. Where the carrier leaves its orbital on the defect, the difference of the two curves is extended as a straight line. Levels have Kumagai and Oba's correction (Phys. Rev. B 89, 195205), and count from that method's own band edges. The ions beyond the cell are added, as a second vibration that a point charge displaces, to the relaxation energies, Huang–Rhys factors, light, barriers and cross-sections. Cross-sections follow Alkauskas, Yan and Van de Walle (Phys. Rev. B 90, 075202), on each method's anharmonic curves. All take HSE06's electron–phonon coupling with the bands within 26 meV of the edge, uncorrected for the cell's charge, and a point charge's Sommerfeld factor at HSE06's harmonic mean mass. That analysis is by our own code. There is no spin–orbit coupling, dispersion term, vibrational entropy or narrowing of the gap by vibrations.", "lab_check": {"result": "This kind missed most of the marks that were set before it was compared with measurements. Only its levels passed. The figures are HSE06's, mostly for Si, Ge and GaN, and no gate oxide or silicon nitride was checked.", "levels": "Passed in HSE06 and DD-r²SCAN, and missed in the other two. 55 of 57 were found, and missed by 0.13 eV on average (10% of the gap), and by up to 0.67. DD-r²SCAN's missed by 0.13, HISS's by 0.18 and r²SCAN's by 0.28. Differences within a host missed by 0.14 eV, which is 90% of their mean size, though those over 0.2 eV had the right sign in 93% of pairs. The only three in oxides (Ga₂O₃ and ZnO) were all about 0.4 eV too shallow (34 to 71% of their depth). HSE06's gaps of GaN and AlN are 8% too narrow, and the other hybrids' 5 to 16% too wide. Oxides' gaps may be further off.", "relaxation_energies": "Missed. 20 were too large by 0.17 eV on average (53% of the measured mean), as an offset and not a factor, and the other hybrids' were larger still. In GaN about 0.07 eV of that comes from how the measured ones are defined. Changes within a host were good to 28%, and those over 0.1 eV had the right sign in 96% of pairs. Ten phonon energies were 37% too low, largely as they leave out the ions beyond the cell.", "light": "Missed. All 16 energies were too low, by 0.45 eV on average (17%; DD-r²SCAN's missed by 12% and HISS's by 11%) and by up to 1.3 in ZnO, though changes over 0.2 eV within a host all had the right sign. Ten widths in GaN were within 11% on average, but their order was unreliable.", "cross_sections": "Missed badly. 30 of 44 got a value. The 16 that release under three times their relaxation energy were off by a median factor of 10, and by up to 10⁵. The other 14 were off by a median factor of about 6,000, and by up to 10¹⁰ or more, nearly all too low, as were all 7 at attractive centres.", "barriers": "Missed. The cross-sections' own had a value for only 11, which missed by 0.02 eV on average, or as much as their size. Of the 16 classical barriers on the curves, 8 were under 0.1 eV, and the rest were 0.12 to 2.3 eV. So a high barrier or a small cross-section here doesn't show that the real capture is slow."}, "known_error": "A random sample, of 69 levels of 25 defects, was repeated in HSE06 in a cell about twice as large, at one k-point. In gaps over 2 eV the levels moved by 0.3% of the gap on average, the relaxation energies by 1.5% of their mean and the barriers by 5% of theirs. In narrower gaps those were 1.3%, 7% and 27%, the last mostly in a few cases. Cross-sections typically moved under twofold, but at worst by over 10⁵ (in Ge). By the later, fuller set of those repeats, about one in nine distances between the minima, and one in seven Huang–Rhys factors, moved by 10% or more. Searching 26 crossings in all coordinates changed their barriers by about 20% of their mean, and lowered 5 by over 0.1 eV. In a small cell, VASP's HSE06 repeated 172 sums of the two relaxation energies to 0.3% of their mean in the wider gaps, and to 0.5% in the narrower. In one more it ended in another electronic state, and was 55% higher. A barrier that rests on an extended curve is rough. Searching 47 defects again, with three times the random moves, found a state that was over 0.1 eV lower at 5 of their 154 stable charges (3%), all in oxides.", "definitions": "Q is the mass-weighted distance along the straight line from the higher charge's minimum (x = 0) to the lower's (x = 1). A charge's relaxation energy is its energy at the other's structure above its own minimum. Its phonon energy is from the cell's curvature along Q about that minimum, and its Huang–Rhys factor counts the phonons in its relaxation. A barrier on the curves is the least classical energy at which the two states meet, with the carrier at its band's edge. Tunnelling or a crossing off the line can make a real activation energy far lower, and a repulsive centre's field adds to it. Marcus's is (released − λ)²/4λ, for the mean relaxation energy λ, where the two are within twofold. A capture is inverted if it releases more than the final charge's relaxation energy. Light's energies are vertical ones, between the level and that band's edge. They're given where they lie in the gap and both charges keep the carrier on the defect, and don't show that it glows. A width is at half height, for a Gaussian. It takes one vibration along the line for all those in the cell, and so is narrower than they would give wherever soft and stiff ones both take part. A cross-section is for direct capture by many phonons alone, into one final structure, and is the coefficient over √(3kT/m), with the density-of-states mass. It leaves out capture through excited or hydrogen-like states, other vibrations, Auger capture and light, so a real one can be far larger. The carrier is taken to be in its band, though many oxides trap holes by themselves. A host's atom between the sites, with an empty site beside it, has sometimes just swung aside by about 1 Å, with its bonds whole. A small v is a vacancy.", "notes_with_values_in_HSE06_unless_they_name_another_method": ["Some of these results are doubtful; see the notes after them."], "band_gap_eV": {"HSE06": 5.77, "DD-r²SCAN": 6.95, "HISS": 6.62, "r²SCAN": 4.99}, "level_above_valence_band_eV": {"HSE06": 3.97, "DD-r²SCAN": 4.53, "HISS": 4.6, "r²SCAN": 3.27}, "distance_between_the_minima_u½Å": {"HSE06": 1.18, "DD-r²SCAN": 1.27, "HISS": 1.29, "r²SCAN": 1.19}, "longest_move_of_an_atom_Å": {"HSE06": 0.07, "DD-r²SCAN": 0.08, "HISS": 0.07, "r²SCAN": 0.08}, "part_of_each_relaxation_energy_from_ions_beyond_the_cell_eV": 0.21, "states": [{"charge": -1, "net_spin_μB": 0, "structure_in_HSE06": "One Ta lies between the sites, with 5 N at 2.35 to 2.66 Å and 7 Si at 2.49 to 3.01 Å. Of the host's other atoms, these have drawn together: Si–N from 3.11 to 1.94 Å. Only an atom's twelve nearest neighbours are counted, and others may be as near as the last.", "relaxation_energy_eV": {"HSE06": 0.56, "DD-r²SCAN": 0.6, "HISS": 0.61, "r²SCAN": 0.55}, "phonon_energy_meV": {"HSE06": 45, "DD-r²SCAN": 44, "HISS": 44, "r²SCAN": 44}, "Huang_Rhys_factor": {"HSE06": 9.4, "DD-r²SCAN": 11.0, "HISS": 11.0, "r²SCAN": 9.4}}, {"charge": -2, "net_spin_μB": 1, "structure_in_HSE06": "One Ta lies between the sites, with 5 N at 2.39 to 2.69 Å and 7 Si at 2.47 to 3.02 Å. Of the host's other atoms, these have drawn together: Si–N from 3.11 to 1.87 Å. Only an atom's twelve nearest neighbours are counted, and others may be as near as the last.", "relaxation_energy_eV": {"HSE06": 0.55, "DD-r²SCAN": 0.59, "HISS": 0.6, "r²SCAN": 0.55}, "phonon_energy_meV": {"HSE06": 47, "DD-r²SCAN": 46, "HISS": 46, "r²SCAN": 47}, "Huang_Rhys_factor": {"HSE06": 9.0, "DD-r²SCAN": 9.9, "HISS": 10.0, "r²SCAN": 9.0}}], "electron_capture": {"reaction": "Ta_i(-1) + e⁻ → Ta_i(-2)", "centre": "repulsive", "energy_released_eV": {"HSE06": 1.8, "DD-r²SCAN": 2.42, "HISS": 2.02, "r²SCAN": 1.72}, "Marcus's_barrier_eV": {"HSE06": 0.69, "DD-r²SCAN": 1.41, "HISS": 0.83, "r²SCAN": 0.61}, "emitted_light_eV": {"HSE06": 1.25, "DD-r²SCAN": 1.84, "HISS": 1.42, "r²SCAN": 1.17}, "its_width_at_0_K_eV": {"HSE06": 0.48, "DD-r²SCAN": 0.49, "HISS": 0.49, "r²SCAN": 0.48}, "absorbed_light_that_frees_the_carrier_eV": {"HSE06": 2.36, "DD-r²SCAN": 3.02, "HISS": 2.63, "r²SCAN": 2.27}, "doubts_on_the_cross_section": "In HSE06 the capture releases over three times its relaxation energy, where one vibration gives far too little, and other routes usually take over. With the coupling at Ta_i(-1) instead, HSE06 gives 6.1e-23 cm².", "direct_multiphonon_cross_section_at_300_K_cm²": {"HSE06": 1.1e-21, "DD-r²SCAN": "under 1e-24", "HISS": 1.5e-22, "r²SCAN": 3.4e-21}, "in_HSE06": {"coupling_eV_per_u½Å": 0.052, "coupling_taken_at": "Ta_i(-2)", "Sommerfeld_factor_at_300_K": 0.0019, "coefficient_at_300_K_cm³_per_s": 1.5e-14, "cross_section_cm²": {"150 K": 8.8e-23, "450 K": 5.9e-21}, "its_activation_energy_near_300_K_eV": 0.1}}, "hole_capture": {"reaction": "Ta_i(-2) + h⁺ → Ta_i(-1)", "centre": "attractive", "energy_released_eV": {"HSE06": 3.97, "DD-r²SCAN": 4.53, "HISS": 4.6, "r²SCAN": 3.27}, "barrier_on_the_curves_eV": {"HSE06": "over 2.5", "DD-r²SCAN": "over 2.5", "HISS": "over 2.5", "r²SCAN": "over 2.5"}, "Marcus's_barrier_eV": {"HSE06": "over 2.5", "DD-r²SCAN": "over 2.5", "HISS": "over 2.5", "r²SCAN": "over 2.5"}, "emitted_light_eV": {"HSE06": 3.4, "DD-r²SCAN": 3.93, "HISS": 3.99, "r²SCAN": 2.71}, "its_width_at_0_K_eV": {"HSE06": 0.49, "DD-r²SCAN": 0.5, "HISS": 0.5, "r²SCAN": 0.49}, "absorbed_light_that_frees_the_carrier_eV": {"HSE06": 4.52, "DD-r²SCAN": 5.12, "HISS": 5.2, "r²SCAN": 3.82}, "doubts_on_the_cross_section": "In HSE06 the capture releases over three times its relaxation energy, where one vibration gives far too little, and other routes usually take over. An attractive centre often captures much faster through its hydrogen-like states.", "direct_multiphonon_cross_section_at_300_K_cm²": {"HSE06": "under 1e-24", "DD-r²SCAN": "under 1e-24", "HISS": "under 1e-24", "r²SCAN": "under 1e-24"}, "in_HSE06": {"coupling_eV_per_u½Å": 0.018, "coupling_taken_at": "Ta_i(-1)", "Sommerfeld_factor_at_300_K": 41.0}}, "agreement_between_methods": {"the_level_lies": {"in the gap's upper half": "HSE06, DD-r²SCAN, HISS and r²SCAN"}, "the_lower_barrier_on_the_curves_is": {"the electron's": "HSE06, DD-r²SCAN, HISS and r²SCAN"}, "the_electron's_capture_is": {"inverted": "HSE06, DD-r²SCAN, HISS and r²SCAN"}, "the_hole's_capture_is": {"inverted": "HSE06, DD-r²SCAN, HISS and r²SCAN"}, "range_of_λ_among_the_hybrids_as_percent_of_its_mean": 8}, "atoms_in_HSE06": {"orbital_that_takes_the_carrier": "By Löwdin's projections at x = 0.5 and one k-point, which can make like atoms differ, it has 85% on Ta1 (mostly d), and 1% on the half of the atoms that is furthest from the defect.", "bonds_and_near_distances_that_change_most_Å_from_-1_to_-2": ["Si3–N3 1.944 → 1.871", "N2–Ta1 2.395 → 2.452", "Si2–N5 1.844 → 1.886", "N1–Ta1 2.350 → 2.392", "Si1–N1 1.916 → 1.952", "Si2–N3 1.899 → 1.934"], "columns": "atom | place at x = 0, in Å from the defect's middle | move to x = 1, in Å | moments at x = 0 and 1, in μB | Bader charges likewise", "nearest_atoms": ["Ta1 | 0.00 0.00 0.00 | -0.01 0.03 0.06 | 0.00 0.74 | 0.82 0.70", "N1 | 1.42 1.68 -0.82 | 0.03 0.01 -0.01 | 0.00 0.01 | -2.34 -2.35", "N2 | -2.26 0.00 -0.80 | -0.04 -0.01 -0.02 | 0.00 0.01 | -2.37 -2.37", "Si1 | -0.35 2.38 -0.65 | -0.01 -0.01 0.01 | 0.00 0.02 | 2.57 2.42", "Si2 | -0.23 2.27 1.92 | 0.01 -0.05 -0.05 | 0.00 0.02 | 2.54 2.31", "N3 | -1.65 2.58 0.69 | -0.04 0.05 -0.01 | 0.00 -0.01 | -2.39 -2.39", "N4 | -1.03 1.97 -2.27 | -0.04 0.06 -0.01 | 0.00 0.02 | -2.38 -2.39", "N5 | 0.01 4.08 2.10 | 0.00 -0.01 0.00 | 0.00 0.00 | -2.36 -2.35", "Si3 | -3.34 3.52 0.68 | 0.01 -0.01 0.00 | 0.00 0.00 | 3.17 3.17"]}, "curves_in_HSE06": {"columns": "x | Q in u½Å | the cell's energy in eV above its own minimum, of Ta_i(-1) | of Ta_i(-2). Brackets mark a point that the curve leaves out, as one charge's electrons are changing their state there or before it, and a dash one that wasn't obtained.", "points": ["-2.99 | -3.52 | 2.573 | 4.558", "-2.13 | -2.51 | 1.379 | 2.979", "-1.36 | -1.60 | 0.585 | 1.775", "-0.64 | -0.75 | 0.133 | 0.893", "0.00 | 0.00 | 0.000 | 0.346", "0.25 | 0.29 | 0.021 | 0.198", "0.50 | 0.59 | 0.087 | 0.089", "0.75 | 0.88 | 0.198 | 0.023", "1.00 | 1.18 | 0.356 | 0.000", "1.63 | 1.91 | 0.964 | 0.147", "2.25 | 2.66 | 1.899 | 0.611", "2.88 | 3.39 | 3.169 | 1.410", "3.52 | 4.15 | 4.844 | 2.611"]}, "host_crystal": {"primitive_cell_Å": ["0.0000 0.0000 -2.9061", "3.8027 -6.5865 0.0000", "-7.6055 0.0000 0.0000"], "supercell_matrix": [[0, 2, 1], [0, 1, -1], [-4, -1, 0]], "nearest_image_Å": 13.2, "means_over_directions_in_r²SCAN": {"optical_permittivity": 4.02, "static_permittivity": 7.75, "mean_longitudinal_optical_phonon_meV": 130}, "masses_of_one_band_and_valley_in_HSE06": {"electron": {"density_of_states": 0.71, "harmonic_mean": 0.47}, "hole": {"density_of_states": 1.0, "harmonic_mean": 0.96}}}, "notes_on_the_results": {"notes_with_values_in_HSE06_unless_they_name_another_method": ["This Ta_i(-1) lies 0.77 eV above the lowest that was found at that charge, and so is metastable. The level between the two charges' lowest states is at 4.74 eV from the valence band's edge.", "Ta_i(-1) is never the lowest charge (a negative U), by at least 0.23 eV: 0 and -2 are equal at 4.97 eV from the valence band's edge.", "At its own structure Ta_i(-1) has a lower electronic state than the one whose values are given: by 0.02 eV in HSE06 (net spin 0 μB), 0.10 eV in DD-r²SCAN (net spin 2 μB), 0.05 eV in HISS (net spin 2 μB) and 0.06 eV in r²SCAN (net spin 0 μB).", "At the other charge's structure Ta_i(-1) has a lower electronic state than the one whose values are given: by 0.06 eV in DD-r²SCAN (net spin 0 μB).", "The search for starts, in HSE06 or r²SCAN, met a state well under its own lowest Ta_i(-2), at this charge or another, in which the host had rearranged further or another defect had formed. That state wasn't taken as a start."]}, "run_times": ["HSE06 relaxation and search for lower electronic states in our DFT code, 4 runs (169 atoms): 21 to 191 s each on one H100.", "HSE06 in our DFT code: both charges' relaxations, the points of both curves, and the searches for lower electronic states (169 atoms): 342 s on one H100.", "HSE06 relaxation of the perfect supercell, and band edges in the primitive cell, in our DFT code (168 atoms): 27 s on one H200.", "HSE06 electron–phonon couplings with the band edges in our DFT code (169 atoms): 111 s on one H100.", "DD-r²SCAN in our DFT code: both charges' relaxations, the points of both curves, and the searches for lower electronic states (169 atoms): 273 s on one H100.", "DD-r²SCAN relaxation of the perfect supercell, and band edges in the primitive cell, in our DFT code (168 atoms): 17 s on one H200.", "HISS in our DFT code: both charges' relaxations, the points of both curves, and the searches for lower electronic states (169 atoms): 242 s on one H100.", "HISS relaxation of the perfect supercell, and band edges in the primitive cell, in our DFT code (168 atoms): 37 s on one H200.", "r²SCAN in our DFT code: both charges' relaxations, the points of both curves, and the searches for lower electronic states (169 atoms): 1,714 s on 32 vCPUs (AMD EPYC 9755).", "r²SCAN relaxation of the perfect supercell, and band edges in the primitive cell, in our DFT code (168 atoms): 12 s on 32 vCPUs (AMD EPYC)."]}